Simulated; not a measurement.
{"material": "amorphous SiO₂/largely crystalline HfO₂ with an oxide layer of 75% Ga and 25% Y", "family": "dipole layers between amorphous silica and largely crystalline hafnia", "design": {"dopant": "Ga", "codopant": "Y", "share": 25}, "added_cations_1e14_per_cm2": {"Ga": 5.44, "Y": 1.81}, "method": "Learned potentials made this structure. NEP89 quenched the two films, and PET-MAD relaxed them, and then, with every mass set to 25 u, melted the middle of the stack at 5000 K, held it at 3200 K for 4.5 ps, cooled it to 1400 K in 9 ps and then to 100 K, and relaxed it. r²SCAN at 500 eV (PAW, Γ point, dipole correction) then relaxed it for up to 12 steps, towards 0.12 eV/Å. Atoms tagged 0 stayed where the potentials put them, and those tagged 2 moved as one body. The undoped stacks' and crystalline oxides' values were calculated beforehand in the DFT code, with the same PAW files. A threshold shift is the vacuum step of a blank, which is the same stack with a layer of HfO₂, less this stack's.", "check_against_measurements": "This method missed its check: for six elements, differences between mean shifts were 0.32 V off, where 0.25 was allowed and predicting no change gives 0.44. That supports a large change's direction, and not its size. The other quantities are unchecked. No measured shift was compared for Ga. Measured with Y alone, in other stacks: −0.14 V for 0.1 nm of its oxide, and −0.22 V for 0.7 nm (Zheng et al., IEEE Transactions on Electron Devices, 2022).", "limits": "There is no silicon channel, gate metal or fixed charge, and the layer was put at the interface by hand. The potentials have no explicit long-range electrostatics. PET-MAD's energies favour large dipoles more than r²SCAN's do, so it probably exaggerates differences between layers. The slab's free faces can set its gap. The melt's height is fixed by an assumed volume for each oxide, which the added thickness mostly repeats.", "note": "This is one small glass. Its step scatters from glass to glass by 0.6 to 1.2 V, depending on the layer, so only the mean of many is a prediction. A state's shares are as the DFT code divides it among the atoms, and another division would give other shares.", "zero_of_the_shifts": "The blank only adds HfO₂ to HfO₂, which should shift nothing, yet its vacuum step lies 0.26 ± 0.05 V from that of the stack with no layer, for an unknown cause. So the zero of these shifts is unsure by about that much, and those from the blank were mostly more negative than the measured ones. This layer's mean shift is negative from the blank and positive from the stack with no layer, so the calculation doesn't show which way it moves a threshold.", "threshold_shift_of_all_cells_V": {"mean": -0.03, "standard_error": 0.063, "cells": 128, "mean_from_the_stack_with_no_layer": 0.234}, "r2SCAN": {"vacuum_step_hafnia_less_silica_eV": -1.677, "slab_gap_eV": 4.143, "highest_filled_state_shares": {"O": 0.95, "Si": 0.03, "Hf": 0.0, "Ga": 0.0, "Y": 0.01}, "lowest_empty_state_shares": {"O": 0.4, "Si": 0.0, "Hf": 0.6, "Ga": 0.0, "Y": 0.0}, "threshold_shift_V": -0.012, "largest_force_left_eV_per_angstrom": 0.087, "dopants": {"Ga": {"effective_coordination_number": 4.29, "oxygen_bond_angstrom": 1.881, "share_of_its_oxygens_on_Si": 0.25, "share_of_its_oxygens_on_Hf": 0.75}, "Y": {"effective_coordination_number": 3.5, "oxygen_bond_angstrom": 2.147, "share_of_its_oxygens_on_Si": 0.57, "share_of_its_oxygens_on_Hf": 0.29}}, "Si_O_Si_bridges": 41, "oxygens_on_one_Si": 14, "O_O_bonds": 0}, "structure_from_the_learned_potentials": {"cell_angstrom": [10.5, 10.5, 29.0], "elements": "O O O O O O O O O Si O O Si Si O Si Si Si O O O O O O O Si O O O O O Si O O O O O O O O O O Si Si Si O Si O O O Si O O O Si Si O O Si Si Si O Si O Si Si O O Si O Si Si O Hf O O O O O O O Hf Hf O O O Hf Hf O Hf O O O Hf Hf O Hf O O O Hf O O O O O O Hf O O O O Hf O O Hf O Hf Hf O O O O Hf O Hf O O O O O Hf O Hf Hf O Hf Hf O Hf O Hf O O O O Ga Ga O O O O O O O Ga Y Ga O O Ga Y O Ga", "tags": "10010001001010111010110111011000110111100011001000000010111011111011000022212112122111212112221111111212121121222111112212211211122222122122212211111111111111111111", "positions_angstrom": [[2.2, 2.892, 10.141], [7.977, 2.748, 7.017], [0.426, 9.484, 7.599], [3.745, 10.253, 12.976], [2.584, 2.646, 5.889], [4.185, 0.449, 6.351], [9.515, 9.741, 5.413], [1.728, 5.492, 10.174], [2.039, 4.202, 7.916], [7.746, 1.691, 8.212], [8.216, 0.787, 12.108], [6.371, 1.012, 7.756], [2.227, 1.352, 9.678], [0.568, 9.525, 5.973], [8.292, 4.604, 12.492], [5.464, 5.581, 9.665], [9.116, 0.015, 13.248], [9.56, 9.828, 8.387], [6.987, 9.738, 10.122], [1.297, 8.131, 5.476], [8.582, 6.116, 10.268], [3.582, 0.773, 10.344], [8.597, 4.931, 5.776], [7.377, 7.007, 12.398], [7.46, 1.87, 9.835], [1.833, 4.094, 11.161], [0.085, 3.268, 6.388], [5.102, 5.77, 13.467], [5.955, 7.152, 9.668], [8.351, 9.051, 7.632], [9.152, 0.88, 8.217], [5.559, 10.349, 7.009], [3.027, 4.481, 12.188], [8.09, 9.798, 14.318], [2.138, 6.81, 7.651], [0.993, 0.566, 10.391], [9.631, 9.367, 9.908], [5.045, 3.19, 13.196], [0.55, 3.775, 12.014], [9.245, 4.48, 8.359], [2.243, 1.184, 8.042], [7.773, 6.522, 7.727], [8.632, 6.045, 11.895], [4.345, 10.469, 11.5], [9.147, 3.828, 6.851], [1.614, 5.299, 5.593], [4.61, 4.55, 12.503], [8.038, 7.598, 5.39], [1.598, 0.23, 5.64], [6.657, 4.666, 8.986], [1.607, 3.85, 6.397], [4.051, 5.562, 8.909], [10.165, 6.702, 6.756], [6.602, 9.758, 5.869], [7.145, 0.673, 10.89], [1.216, 6.734, 6.316], [4.253, 5.734, 19.72], [1.449, 8.491, 10.836], [5.738, 8.753, 9.668], [2.69, 1.112, 6.472], [6.314, 6.805, 13.601], [2.031, 0.46, 17.948], [0.366, 9.655, 10.918], [4.663, 9.006, 10.867], [2.839, 7.302, 16.324], [8.066, 5.465, 8.907], [5.33, 4.916, 11.105], [10.011, 1.156, 13.971], [8.619, 6.443, 6.354], [5.19, 9.317, 8.24], [2.451, 5.576, 8.664], [8.099, 9.102, 6.02], [5.598, 3.973, 21.793], [4.129, 7.474, 23.18], [2.833, 2.226, 23.555], [6.836, 2.208, 19.95], [5.275, 9.223, 23.606], [7.227, 5.728, 19.613], [7.013, 9.18, 19.932], [8.128, 3.975, 21.603], [7.126, 6.708, 15.016], [6.715, 5.723, 22.084], [1.464, 2.226, 22.08], [1.697, 2.251, 19.978], [1.891, 9.208, 19.954], [9.761, 4.214, 18.438], [1.465, 9.225, 22.078], [0.329, 5.448, 17.139], [0.026, 2.223, 23.607], [5.474, 6.058, 18.157], [4.109, 2.267, 19.539], [2.834, 9.228, 23.553], [2.832, 5.729, 23.554], [4.128, 0.473, 23.183], [0.373, 2.391, 18.456], [7.388, 3.25, 17.627], [3.125, 4.039, 19.383], [4.472, 0.12, 18.506], [7.774, 2.633, 14.749], [1.749, 3.99, 17.862], [2.969, 7.419, 19.583], [2.878, 7.475, 21.596], [2.256, 8.005, 17.721], [5.273, 5.722, 23.606], [1.655, 6.304, 15.92], [8.083, 5.726, 23.559], [4.914, 4.083, 18.051], [5.607, 2.069, 18.137], [0.348, 3.976, 21.794], [9.525, 9.109, 19.638], [0.349, 7.476, 21.793], [0.027, 9.225, 23.606], [9.379, 7.475, 23.186], [7.17, 7.786, 17.628], [7.072, 0.438, 18.007], [8.114, 3.775, 19.486], [9.975, 7.087, 18.101], [7.027, 8.596, 15.581], [4.127, 3.972, 23.184], [8.129, 0.475, 21.601], [9.383, 2.256, 19.89], [8.085, 2.227, 23.56], [8.13, 7.474, 21.601], [3.513, 0.07, 16.486], [1.759, 5.8, 19.91], [6.716, 2.225, 22.086], [10.05, 0.533, 18.379], [0.1, 9.553, 16.267], [3.118, 8.658, 15.432], [2.878, 0.475, 21.597], [5.6, 0.475, 21.793], [9.381, 0.473, 23.184], [0.35, 0.475, 21.789], [1.464, 5.726, 22.08], [0.527, 9.269, 18.159], [5.275, 2.224, 23.61], [6.716, 9.224, 22.083], [8.406, 0.425, 19.523], [5.602, 7.474, 21.792], [9.378, 3.974, 23.187], [8.084, 9.227, 23.558], [8.337, 7.56, 19.317], [2.876, 3.975, 21.599], [0.026, 5.725, 23.608], [2.642, 7.189, 13.084], [4.897, 1.583, 16.233], [2.984, 0.69, 19.63], [3.689, 8.522, 13.626], [5.754, 0.817, 11.774], [10.187, 9.616, 12.413], [10.09, 6.567, 12.4], [5.464, 9.448, 16.366], [4.828, 7.908, 18.897], [2.238, 0.895, 15.306], [4.209, 6.512, 16.683], [1.248, 7.119, 11.991], [9.667, 3.527, 13.592], [0.448, 0.706, 15.536], [9.666, 4.665, 15.713], [10.241, 2.202, 16.469], [5.882, 9.376, 18.336], [5.954, 1.694, 14.192], [5.584, 8.277, 13.899], [8.619, 3.168, 16.264]]}, "structure_after_r2SCAN": {"cell_angstrom": [10.5, 10.5, 29.0], "elements": "O O O O O O O O O Si O O Si Si O Si Si Si O O O O O O O Si O O O O O Si O O O O O O O O O O Si Si Si O Si O O O Si O O O Si Si O O Si Si Si O Si O Si Si O O Si O Si Si O Hf O O O O O O O Hf Hf O O O Hf Hf O Hf O O O Hf Hf O Hf O O O Hf O O O O O O Hf O O O O Hf O O Hf O Hf Hf O O O O Hf O Hf O O O O O Hf O Hf Hf O Hf Hf O Hf O Hf O O O O Ga Ga O O O O O O O Ga Y Ga O O Ga Y O Ga", "tags": "10010001001010111010110111011000110111100011001000000010111011111011000022212112122111212112221111111212121121222111112212211211122222122122212211111111111111111111", "positions_angstrom": [[2.277, 2.92, 10.13], [7.977, 2.748, 7.017], [0.426, 9.484, 7.599], [3.735, 10.321, 12.91], [2.584, 2.646, 5.889], [4.185, 0.449, 6.351], [9.515, 9.741, 5.413], [1.755, 5.525, 10.183], [2.039, 4.202, 7.916], [7.746, 1.691, 8.212], [8.25, 0.842, 12.02], [6.371, 1.012, 7.756], [2.246, 1.378, 9.664], [0.568, 9.525, 5.973], [8.337, 4.658, 12.441], [5.474, 5.606, 9.645], [9.154, 0.123, 13.169], [9.56, 9.828, 8.387], [7.014, 9.759, 10.084], [1.297, 8.131, 5.476], [8.59, 6.163, 10.236], [3.609, 0.769, 10.272], [8.597, 4.931, 5.776], [7.424, 7.051, 12.401], [7.449, 1.916, 9.811], [1.901, 4.111, 11.151], [0.085, 3.268, 6.388], [5.175, 5.732, 13.509], [5.971, 7.17, 9.639], [8.351, 9.051, 7.632], [9.152, 0.88, 8.217], [5.559, 10.349, 7.009], [3.08, 4.5, 12.182], [8.091, 9.962, 14.236], [2.138, 6.81, 7.651], [0.998, 0.628, 10.386], [9.663, 9.378, 9.909], [5.109, 3.168, 13.08], [0.598, 3.822, 11.968], [9.245, 4.48, 8.359], [2.243, 1.184, 8.042], [7.773, 6.522, 7.727], [8.67, 6.104, 11.858], [4.365, 10.505, 11.451], [9.147, 3.828, 6.851], [1.614, 5.299, 5.593], [4.666, 4.566, 12.486], [8.038, 7.598, 5.39], [1.598, 0.23, 5.64], [6.657, 4.666, 8.986], [1.607, 3.85, 6.397], [4.051, 5.562, 8.909], [10.165, 6.702, 6.756], [6.602, 9.758, 5.869], [7.152, 0.699, 10.843], [1.216, 6.734, 6.316], [4.255, 6.057, 19.538], [1.502, 8.558, 10.814], [5.762, 8.767, 9.659], [2.69, 1.112, 6.472], [6.344, 6.819, 13.584], [2.031, 0.777, 17.761], [0.401, 9.7, 10.903], [4.7, 9.023, 10.866], [2.807, 7.575, 16.174], [8.066, 5.465, 8.907], [5.368, 5.009, 11.109], [10.019, 1.309, 13.843], [8.619, 6.443, 6.354], [5.19, 9.317, 8.24], [2.451, 5.576, 8.664], [8.099, 9.102, 6.02], [5.607, 4.309, 21.606], [4.138, 7.81, 22.993], [2.842, 2.562, 23.368], [6.823, 2.542, 19.769], [5.284, 9.559, 23.419], [7.21, 6.061, 19.469], [6.993, 9.513, 19.744], [8.137, 4.311, 21.416], [7.119, 6.805, 15.024], [6.724, 6.059, 21.897], [1.473, 2.562, 21.894], [1.684, 2.578, 19.795], [1.899, 9.543, 19.773], [9.747, 4.55, 18.285], [1.474, 9.561, 21.891], [0.3, 5.769, 16.986], [0.035, 2.559, 23.42], [5.481, 6.357, 17.981], [4.082, 2.574, 19.353], [2.843, 9.564, 23.366], [2.841, 6.065, 23.367], [4.137, 0.809, 22.996], [0.361, 2.713, 18.277], [7.351, 3.61, 17.469], [3.121, 4.361, 19.189], [4.468, 0.418, 18.331], [7.807, 2.801, 14.672], [1.724, 4.313, 17.692], [2.992, 7.736, 19.404], [2.888, 7.811, 21.409], [2.235, 8.296, 17.562], [5.282, 6.058, 23.419], [1.626, 6.587, 15.754], [8.092, 6.062, 23.373], [4.884, 4.393, 17.881], [5.577, 2.391, 17.964], [0.357, 4.312, 21.607], [9.498, 9.444, 19.488], [0.358, 7.812, 21.606], [0.036, 9.561, 23.419], [9.388, 7.811, 22.999], [7.16, 8.083, 17.466], [7.066, 0.77, 17.821], [8.103, 4.109, 19.316], [9.962, 7.421, 17.961], [6.99, 8.748, 15.429], [4.136, 4.308, 22.997], [8.138, 0.811, 21.414], [9.366, 2.582, 19.696], [8.094, 2.563, 23.374], [8.139, 7.81, 21.415], [3.5, 0.349, 16.298], [1.763, 6.13, 19.723], [6.725, 2.561, 21.899], [10.05, 0.848, 18.211], [0.114, 9.824, 16.126], [3.108, 8.903, 15.269], [2.887, 0.811, 21.41], [5.609, 0.811, 21.607], [9.39, 0.809, 22.997], [0.359, 0.811, 21.603], [1.473, 6.062, 21.893], [0.507, 9.566, 18.017], [5.284, 2.56, 23.423], [6.725, 9.56, 21.896], [8.396, 0.76, 19.337], [5.611, 7.81, 21.606], [9.387, 4.31, 23.0], [8.093, 9.563, 23.372], [8.327, 7.889, 19.165], [2.885, 4.311, 21.412], [0.035, 6.061, 23.421], [2.73, 7.202, 12.959], [4.879, 1.865, 16.088], [2.971, 0.998, 19.437], [3.708, 8.582, 13.498], [5.773, 0.834, 11.724], [10.231, 9.688, 12.4], [10.141, 6.622, 12.326], [5.484, 9.765, 16.139], [4.84, 8.222, 18.697], [2.235, 1.171, 15.124], [4.181, 6.797, 16.538], [1.315, 7.119, 11.886], [9.743, 3.644, 13.547], [0.462, 0.97, 15.416], [9.637, 4.969, 15.588], [10.259, 2.522, 16.279], [5.884, 9.702, 18.136], [6.065, 1.754, 14.143], [5.59, 8.3, 13.804], [8.597, 3.484, 16.144]]}, "run_times": ["melt and quench of 2 cells with the learned potential PET-MAD, 64 runs (164 atoms): 2,656 to 9,174 s each on 4 vCPUs (AMD EPYC, Intel Xeon).", "r²SCAN relaxation, 128 runs (164 atoms): 116 to 869 s each on 16 vCPUs (AMD EPYC, Intel Xeon).", "HSE06 single point, 4 runs (164 atoms): 796 to 1,583 s each on 16 vCPUs (Intel Xeon)."]}